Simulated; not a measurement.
{"step": "Mo(N(CH3)2)4* → Mo(CH3NCH2)(N(CH3)2)3* + H*", "covered_by": "O*, 20 in the cell, or 11.4 a nm²", "face": "Mo(110)", "about": "Part of a network of reactions for the thermal atomic layer deposition of Mo on itself. The slab was cut from the crystal at rev-vdW-DF2's lattice (a = 3.149 Å), and is 6.7 Å thick, with its lowest 50% of atoms held. In rev-vdW-DF2's tests of this slab with Cl, CO and an adatom, a finer k-mesh than the energies' moved an energy of adsorption by up to 0.03 eV (1.5%), a wider cell (where the site was the same) by 0.02 eV (0.8%), and more held layers by 0.02 eV (0.9%), where the percentages are of those energies' mean size. ", "method": "Plane-wave PAW DFT in our DFT code. rev-vdW-DF2 made the structures and vibrations, from starts that learned potentials proposed, and r²SCAN+rVV10, optB88-vdW and RPBE are single points on those structures. optB88-vdW is close kin to rev-vdW-DF2, so their agreement shows little. RPBE has no dispersion, so it binds large fragments too weakly, to the slab and to each other. A star marks what is adsorbed. Energies are electronic, with no zero-point energy unless they say so. PET-MAD ran with D3 dispersion. The slab is Mo100, with its lowest 50 atoms held, in a cell of 1.75 nm² by 27.5 Å, with a dipole correction. Its k-mesh is 2×2 shifted for structures and 3×3 for energies, which are extrapolated from a Gaussian smearing of 0.2 eV. Each energy had a search for lower electronic states. rev-vdW-DF2's also tested for a magnet, and the other methods have spin only where it found one. In a bond or a structure the slab's atoms are marked (s) and the layer's (l), and z is from the slab's highest atom under the layer alone. Atoms count as bonded within 1.22 times the sum of their covalent radii plus 0.1 Å, and hollows of different stacking aren't told apart. Wavenumbers are with the slab held still, so by the reduced mass the stretch of a bond to one of its atoms is too low, by up to about half where that atom is much the lighter. The layer is held still too, so the stretch of a heavy atom's bond to one of its light atoms can be several times too low. The layer's copies are spectators, and whatever the equation names is added to them. Every structure has that same count, which stay whole on the slab but are arranged anew, and its energy is taken against the layer alone, as its own search arranged it, which needn't be the lowest way. What is added can squeeze the spectators into the rest of a small cell, which can cost more than on a wide face at this coverage. Only a metal atom that is added, bare or in a complex, may bond to spectators, and not if one of its ligands is their like. Any other bond to one counts as another species, and so as another step. Whether such a layer would form, or last at a process's temperature, isn't tested here. Each reactant and product is at its lowest found, in a cell of its own with the whole layer. But Mo(N(CH3)2)4* was sought by landing the free molecule, so a lower form may lie behind a barrier. A path may pass through such a form, and the values still count from the given one.", "the_layer_alone_in_rev-vdW-DF2": {"copies_by_their_bonds": {"O to 3 Mo": 16, "O to 4 Mo": 4}}, "search": "The learned potential PET-MAD began 18 scans and 40 guesses with the bonds half made, tried tops in 64 further arrangements of the spectators, and refined the lowest. DFT tried 3 of its lowest paths, and a lower one may exist. Moves between sites, of the spectators too, are taken to be faster than the step.", "known_errors": ["Against 15 barriers of small molecules on Ru, Rh, Ir and NiAl, derived from measurements (three are those of functionals that match molecular beams, one of them RPBE), the mean absolute error was 0.41 eV (46% of the mean size) in rev-vdW-DF2, 0.50 (55%) in r²SCAN+rVV10, 0.35 (39%) in optB88-vdW and 0.16 (18%) in RPBE. On average rev-vdW-DF2 put the 7 from the gas 0.56 eV (77%) too low, the 5 splittings on the surface 0.29 eV (31%) too low and the 3 recombinations 0.28 eV (22%) too high. In rev-vdW-DF2, 29 differences between them of over 0.2 eV (0.87 on average) were 58% off, and 86% had the right sign. So rev-vdW-DF2 missed our pass mark (0.2 eV and 25%, with differences under 50% off and 85% right in sign). RPBE met it. Trends between faces are barely tested. No measured case had a halogen, a precursor or a large ligand, or was on Mo or a silicide.", "In all 26 whole reactions that were checked against tabulated enthalpies (of metal halides, carbonyls and RuO₄), all four methods put the way from the gaseous precursor to the film too far uphill, by a mean 1.6 to 1.9 eV a molecule (47% to 57% of the mean size). Their spread doesn't show this error, and how it's shared among the steps is unknown.", "That check is of clean faces. Among spectators only two values were checked, water's binding among O on Ru and CO's barrier to burning among O on Rh (with 0.44 of a layer, against the measured 0.5), and the mean absolute error was 0.18 eV (20% of the mean size) in rev-vdW-DF2, 0.33 (37%) in r²SCAN+rVV10, 0.18 (21%) in optB88-vdW and 0.27 (30%) in RPBE. These are too few for a pass.", "A lower arrangement may exist. A fragment that is no step's reactant has seldom had such a start.", "Of 161 random states and tops on covered faces, a search twice as long from another seed found one lower by over 0.1 eV for 29 (18%), by 1.12 eV at most, and only a higher one for 25. It found one for 1 of the 2 that had none.", "In 14 random cases with no spin in the narrower cells, VASP's r²SCAN+rVV10 gave the saddles' heights over their two ends within 0.008 eV of this program's on average (1.0% of their mean size), and 0.04 eV at worst."], "outcome": "The top is a saddle that was converged on DFT's forces, with a negative curvature along its mode. DFT relaxations from its two sides gave the structures before and after it. Those could stop at 0.05 eV/Å, so either may be a shelf and no true minimum.", "top_above_the_reactants_eV": {"covered": {"rev-vdW-DF2": 0.66, "r²SCAN+rVV10": 0.66, "optB88-vdW": 0.69, "RPBE": 2.04, "range": "1.38 eV, 136% of their mean size (0.03 eV without RPBE)"}, "clean": {"rev-vdW-DF2": 0.39, "r²SCAN+rVV10": 0.44, "optB88-vdW": 0.45, "RPBE": 0.21}}, "top_above_the_free_molecule_eV": {"covered": {"rev-vdW-DF2": -1.54, "r²SCAN+rVV10": -1.79, "optB88-vdW": -1.81, "RPBE": 1.26, "range": "3.07 eV, 192% of their mean size (0.27 eV without RPBE)", "signs": "differ, but only by RPBE's"}, "clean": {"rev-vdW-DF2": -3.62, "r²SCAN+rVV10": -3.97, "optB88-vdW": -3.53, "RPBE": -0.26}}, "rise_of_the_top_from_the_clean_face_eV": {"rev-vdW-DF2": 2.08, "r²SCAN+rVV10": 2.18, "optB88-vdW": 1.72, "RPBE": 1.52, "range": "0.66 eV, 35% of their mean size (0.46 eV without RPBE)", "signs": "agree"}, "rates": {"about": "By transition-state theory, at kT/h over the highest in free energy of the top and the two sides, with no tunnelling, diffusion or count of equivalent paths. Where two fragments meet, a constant is per site, and is to be multiplied by both coverages. The adsorbate's atoms vibrate harmonically on a rigid slab, with imaginary modes and those under 50 cm⁻¹ raised to that, which understates the entropy of what is loosely bound. They leave out the layer's own vibrations and the entropy of its arrangements. The products apart have no energy here, so no rise to them is counted.", "°C": [200, 300, 400], "forward": {"rev-vdW-DF2_zero_point_change_to_the_top_eV": -0.14, "rev-vdW-DF2_prefactor_over_the_top_at_300_°C_per_s": "1.9e+11", "log10_rate_constant_per_s": {"rev-vdW-DF2": [5.8, 6.7, 7.4], "r²SCAN+rVV10": [5.8, 6.7, 7.4], "optB88-vdW": [5.4, 6.4, 7.2], "RPBE": [-9.0, -5.4, -2.9], "range": [14.8, 12.1, 10.3], "range_without_RPBE": [0.4, 0.3, 0.2]}}, "from_the_gas": {"about": "Of an ideal gas that is trapped at every collision, and then either leaves or takes this step, on 15 sites a nm². It assumes a free way to where the path begins, which may be a ready hole in the layer, so the real chance may be orders of magnitude lower.", "collisions_per_site_and_s_at_10_Pa": [4900.0, 4400.0, 4100.0], "log10_chance_per_collision_if_the_way_in_is_free": {"rev-vdW-DF2": [0.0, 0.0, 0.0], "r²SCAN+rVV10": [0.0, 0.0, 0.0], "optB88-vdW": [0.0, 0.0, 0.0], "RPBE": [-20.3, -17.9, -16.2], "range": [20.3, 17.9, 16.2], "range_without_RPBE": [0.0, 0.0, 0.0]}}}, "in_rev-vdW-DF2": {"apart": {"Mo(N(CH3)2)4*": "it lies clear of the slab", "H*": "H to 3 Mo"}, "along_the_path": {"before": {"eV_against_the_top_on_the_structures_mesh": -0.22, "parting_C2–H3_Å": 1.15, "bonded": "no bond to the slab; Mo to a spectator's O"}, "top": {"eV_against_the_top_on_the_structures_mesh": 0.0, "parting_C2–H3_Å": 1.56, "bonded": "H to 2 Mo; Mo to a spectator's O"}, "after": {"eV_against_the_top_on_the_structures_mesh": -0.6, "parting_C2–H3_Å": 2.62, "bonded": "C to 1 Mo; H to 3 Mo; Mo to a spectator's O"}}, "at_the_top": {"bonds_to_the_slab_Å": {"H3–Mo(s)": [1.95, 2.01]}, "own_bonds_Å": {"Mo1–N6": 1.96, "C2–N6": 1.37, "N6–C7": 1.47, "Mo1–N15": 1.9, "C11–N15": 1.45, "N15–C16": 1.46, "Mo1–N24": 1.98, "C20–N24": 1.46, "N24–C25": 1.46, "Mo1–N33": 1.95, "C29–N33": 1.46, "N33–C34": 1.46}, "bader_charge_e": 0.9, "bader_charges_e": {"Mo1": 2.05, "C2": 0.35, "N6": -1.1, "C7": 0.3, "C11": 0.31, "N15": -1.02, "C16": 0.32, "C20": 0.34, "N24": -1.03, "C25": 0.33, "C29": 0.29, "N33": -1.05, "C34": 0.32}, "work_function_eV": {"the_layer_alone": 6.07, "with_it": 3.77}, "wavenumbers_cm-1": "887i 37 44 51 61 69 85 97 111 120 124 134 144 149 154 163 181 183 195 212 221 232 236 248 252 256 282 297 307 328 336 346 357 383 418 535 547 569 588 635 897 906 913 939 976 1019 1023 1024 1038 1051 1052 1060 1079 1080 1091 1104 1113 1135 1141 1145 1217 1218 1222 1230 1238 1320 1376 1379 1383 1389 1396 1400 1403 1406 1411 1415 1420 1422 1426 1428 1432 1435 1439 1442 1445 1448 1452 1456 2872 2875 2879 2889 2891 2895 2909 2915 2929 2937 2954 2956 2966 2979 2991 3008 3025 3029 3029 3037 3039 3040 3048", "to_the_nearest_spectators_Å": ["Mo1–O(l) 2.34", "H12–O(l) 2.16", "H30–O(l) 2.24", "H9–O(l) 2.33"], "structure_Å": "Mo1 0.00 0.00 3.62; C2 -1.65 2.10 2.54; H3 -0.96 2.49 1.19; H4 -2.21 3.02 2.75; H5 -2.28 1.23 2.33; N6 -0.55 1.86 3.32; C7 0.20 3.03 3.79; H8 0.75 2.78 4.70; H9 0.91 3.36 3.01; H10 -0.50 3.86 3.99; C11 2.37 -1.78 3.83; H12 3.16 -1.95 3.08; H13 1.59 -2.53 3.65; H14 2.80 -1.93 4.84; N15 1.85 -0.43 3.72; C16 2.82 0.62 4.01; H17 2.47 1.60 3.66; H18 3.75 0.41 3.47; H19 3.03 0.67 5.10; C20 -1.02 1.22 6.27; H21 -1.44 1.96 5.58; H22 -1.85 0.74 6.81; H23 -0.41 1.76 7.03; N24 -0.21 0.24 5.57; C25 0.33 -0.74 6.51; H26 -0.49 -1.21 7.10; H27 1.01 -0.26 7.24; H28 0.87 -1.54 6.00; C29 -1.21 -2.68 3.44; H30 -0.32 -2.93 2.87; H31 -2.07 -3.22 3.00; H32 -1.11 -3.05 4.49; N33 -1.48 -1.25 3.41; C34 -2.74 -0.92 4.08; H35 -3.58 -1.35 3.50; H36 -2.77 -1.32 5.11; H37 -2.90 0.17 4.13; Mo(s) -1.12 0.97 -0.10; Mo(s) -1.99 3.52 -0.10; O(l) 0.11 0.04 1.28; O(l) 3.90 -2.72 1.20; O(l) 1.07 -2.52 1.16; O(l) 2.04 2.43 1.20"}}, "notes": ["Mo(N(CH3)2)4* is bound differently on the clean face (Mo to 4 Mo; N to 1 Mo (×3)), so the two faces' values are of unlike states.", "The two faces' tops are bound in unlike ways, so their difference includes a change of path."], "doubts": ["The barrier to getting through the layer from the gas has no estimate here, and may be what limits this step.", "Some of these results are doubtful; see the notes after them."], "notes_on_the_results": {"doubts": ["Mo(N(CH3)2)4* has no bond to the surface, but a Bader charge of +0.97 e in rev-vdW-DF2. The energy of such a transfer of charge depends on the cell's area, and these functionals tend to overstate it.", "In rev-vdW-DF2 1 of 5 starts of Mo(N(CH3)2)4* didn't stay as they were. The lowest of those became Mo(N(CH3)2)3* + N(CH3)2*, 0.46 eV below the given state, which may be short-lived.", "On PET-MAD 6 of 56 starts of Mo(N(CH3)2)4* broke up, so it may split where it reaches the slab, as most of those starts put it in a ready hole in the layer. Its state is only the lowest that stayed whole.", "In rev-vdW-DF2 1 of 4 starts of Mo(N(CH3)2)4* on the clean face didn't stay as they were. The lowest of those became Mo(N(CH3)2)3* + N(CH3)2*, 0.15 eV above the given state, which may be short-lived."]}, "run_times": ["a search for a fragment's layers with the learned potential PET-MAD (137 atoms): 3,365 s on 16 vCPUs (AMD EPYC).", "anneals by molecular dynamics, and relaxations with a learned potential, and not DFT (120 atoms): 127 s on one shared H100.", "relaxations with a learned potential, and not DFT (120 atoms): 2 s on one shared H100.", "rev-vdW-DF2 relaxation of a slab in our DFT code, 4 runs (120 atoms): 97 to 181 s each on 16 vCPUs (AMD EPYC).", "rev-vdW-DF2 single point on a slab in our DFT code, with a search for lower electronic states, 2 runs (120 atoms): 64 to 420 s each on 16 vCPUs (AMD EPYC).", "a search for a fragment's poses with the learned potential PET-MAD (137 atoms): 849 s on 16 vCPUs (AMD EPYC).", "a search for a step's saddles with the learned potential PET-MAD, 2 runs (137 to 157 atoms): 700 to 2,265 s each on 16 vCPUs (AMD EPYC).", "a search for a fragment's poses among spectators with the learned potential PET-MAD (157 atoms): 2,321 s on 16 vCPUs (AMD EPYC).", "rev-vdW-DF2 search for a saddle and its ends in our DFT code, with the learned potential PET-MAD choosing the steps (157 atoms): 2,555 s on 16 vCPUs (AMD EPYC).", "a run of our DFT code that needed more memory, 2 runs (120 to 157 atoms): 266 to 493 s each on 16 vCPUs (AMD EPYC, Intel Xeon).", "rev-vdW-DF2 single point on a slab in our DFT code, with a search for lower electronic states, 2 runs (120 to 157 atoms): 310 to 423 s each on 32 vCPUs (AMD EPYC).", "r²SCAN+rVV10 single point on a slab in our DFT code, with a search for lower electronic states, 2 runs (120 to 157 atoms): 420 to 423 s each on 16 vCPUs (AMD EPYC).", "optB88-vdW single point on a slab in our DFT code, with a search for lower electronic states, 2 runs (120 to 157 atoms): 142 to 405 s each on 16 vCPUs (AMD EPYC, Intel Xeon).", "RPBE single point on a slab in our DFT code, with a search for lower electronic states, 2 runs (120 to 157 atoms): 119 to 446 s each on 16 vCPUs (AMD EPYC, Intel Xeon).", "rev-vdW-DF2 force constants of an adsorbate by finite differences in our DFT code, 7 runs (157 atoms): 1,418 to 2,904 s each on 16 vCPUs (AMD EPYC, Intel Xeon)."]}